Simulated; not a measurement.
{"formula": "AgVP2O7", "space_group": "P2_1/c", "property": "effective masses", "method": {"name": "r²SCAN+U without spin–orbit coupling or phonons, as the bare bands' conductivity masses, averaged over each edge's carriers at 300 K", "program": "The DFT code and BoltzTraP2 26.3.1"}, "notes": ["A carrier's mass is the harmonic mean over directions.", "The distance to the next band is the least at one k-point, among the states within 0.1 eV of the edge.", "A density-of-states mass is that of one band with both spins which would hold as many carriers.", "The moments are held in their order, which a real crystal may have lost at 300 K. Another order, even of nearly the same energy, can halve or double a heavy mass.", "Values are capped at 50 mₑ. A heavier mass is only rough, and the interpolation's noise can make it far too light.", "These masses can depend strongly on the U, and with the same U two codes differed by a quarter in one of our tests. Real carriers in such a crystal may hop as small polarons, which are left out.", "Coordinates of k are in the reciprocal axes of the conventional cell.", "The remaining notes are on the crystal's structure and ground state.", "In our tests on oxides, the gap in r²SCAN with a U missed measured ones by 0.5 eV on average, and was about as often too wide as too narrow.", "r²SCAN+U can choose the wrong magnetic order, or give one to a crystal that really has none."], "caution": "Some of these results are doubtful; see the notes after them.", "structure": {"cell": {"a": 7.354, "b": 8.051, "c": 9.603, "beta": 111.98}, "sites": [["Ag", "4e", 0.203, 0.0281, 0.1855], ["V", "4e", 0.2386, 0.0071, 0.7491], ["P", "4e", 0.1747, 0.7077, 0.953], ["P", "4e", 0.4245, 0.2455, 0.0431], ["O", "4e", 0.0346, 0.586, 0.8441], ["O", "4e", 0.1396, 0.6121, 0.4003], ["O", "4e", 0.1873, 0.693, 0.1141], ["O", "4e", 0.318, 0.2047, 0.8778], ["O", "4e", 0.3087, 0.1366, 0.5974], ["O", "4e", 0.3807, 0.6543, 0.9443], ["O", "4e", 0.4913, 0.0898, 0.1416]], "relaxed_in": "r²SCAN+U (U = 1 eV on V)", "starting_structure": "a calculated one from the Materials Project"}, "values": {"electron_mass_mₑ": 34, "electron_masses_by_direction_mₑ": {"at 18° from the normal to the bc plane": 18, "along b": 35, "at 18° from c": "over 50"}, "electron_density_of_states_mass_mₑ": 13, "effective_density_of_conduction_states_at_300_K_per_cm3": 1.2e+21, "conduction_bottom_at": "near k = (0.25, 0, −0.56)", "distance_to_the_next_conduction_band_of_its_spin_eV": 0.0, "distance_to_the_conduction_bottom_of_the_other_spin_eV": 1.28, "hole_mass_mₑ": 8.6, "hole_masses_by_direction_mₑ": {"along b": 7.0, "at 15° from the normal to the bc plane": 7.5, "at 15° from c": 14}, "hole_density_of_states_mass_mₑ": 6.1, "effective_density_of_valence_states_at_300_K_per_cm3": 3.8e+20, "valence_top_at": "Γ", "distance_to_the_next_valence_band_of_its_spin_eV": 0.0, "distance_to_the_valence_top_of_the_other_spin_eV": 0.98}, "ground_state": {"method": "r²SCAN+U", "program": "dft", "energy_above_hull_meV_per_atom": 0, "magnetic_order": "ferromagnetic"}, "notes_on_the_results": {"notes": ["The conduction band comes within 0.02 eV of its bottom at a point near k = (0.15, 0, −0.29) too.", "Electrons, whose edge lies at a point near k = (0.25, 0, −0.56): 18.1 mₑ at 18° from the normal to the bc plane, 35.4 along b and 240 at 18° from c, with a harmonic mean of 34.2. Their band comes within 0.02 eV of that edge at a point near k = (0.15, 0, −0.29), where the gap counts as direct. Their density-of-states mass, that of one band with both spins which would hold as many carriers as all their valleys do, is 12.8 mₑ. At the edge's own wavevector, the next band of its spin lies 0.06 eV higher. Among the states within 0.1 eV of the edge, that vertical distance falls to zero. The other spin's edge lies about 1.28 eV higher.", "The valence band comes within 0.02 eV of its top at a point near k = (0.15, 0, −0.29) too.", "HSE06 puts a band edge in another valley, so the masses may differ from these.", "The gap of these bands, 1.63 eV, is well under HSE06's, 3.22, but HSE06 can overstate the gaps of such compounds, so either may be the nearer."], "on_the_method": {"known_error": "We have no test on magnets or on bands as narrow as its electrons' and holes', whose masses depend strongly on the functional and the U, and whose real carriers often hop as small polarons."}}, "run_times": {"this_property": ["r²SCAN+U single point with band energies, 8 runs (44 atoms, 72 k-points, spin-polarised): from 44 s (bands at 2 k-points) to 3.1 min (bands at 229 k-points) on 16 vCPUs (AMD EPYC), summing to 17 min.", "BoltzTraP2, band interpolation and Boltzmann transport (44 atoms, 12 bands, 410 irreducible k-points): 6 s on 4 vCPUs (AMD EPYC).", "Together these used 4.5 vCPU-hours."]}}